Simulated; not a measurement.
{"formula": "Ag4Zn5Al2", "space_group": "P2/m", "property": "optical response and colour of a metal", "method": {"name": "r²SCAN", "program": "dft", "known_error": "In our tests on 21 metals, its reflectance near 633 nm missed the measured one by 4 percentage points in the median, but by 19 to 28 in copper, TiN and AuAl₂, and in an earlier test by 38 in VN."}, "notes": ["The spectrum is that of independent particles, without local fields or spin–orbit coupling. The free electrons' damping isn't calculated, but taken as 0.1 eV. The transitions between bands are smeared by 0.1 eV, and their lifetimes, which would smooth peaks and dips, are left out.", "A reflectance is a flat surface's at normal incidence, and the colour is that of its mirror reflection in daylight. They and ε are means over polarisations. The film is free-standing and has that mean ε, and the sunlight is AM1.5G. The sphere is far smaller than the wavelength, and a value for a range is a mean over photon energy.", "r²SCAN puts the filled d bands of Ag too high, so any transitions from them begin too low, in a true metal by some tenths of an eV.", "The lowest plasmon is taken as the first energy at which ε₁ rises through zero with an ε₂ under 2, or under 5 if that zero is sharp. The strongest peak of energy loss can lie far higher. Over 8 eV ε₁ often grazes zero, so the plasmon can be many eV wide, and another zero could have counted. Its energy hasn't been tested against measurement."], "values": {"unscreened_plasma_energy_of_free_electrons_eV": 6.5, "least_unscreened_plasma_energy_over_polarisations_eV": 5.9, "polarisation_of_plasmon_and_onset": "in the direction in which the crystal conducts best", "lowest_plasmon_eV": 11.99, "interband_onset_eV": null, "reflectance_percent": {"450 nm": 76, "550 nm": 74, "633 nm": 73, "650 nm": 73}, "permittivity_at_633_nm": {"ε1": -19, "ε2": 33}, "interband_ε2": {"0.5 eV": 61, "0.75 eV": 53, "1 eV": 40, "1.25 eV": 32, "1.5 eV": 37, "2 eV": 31, "3 eV": 10, "5 eV": 2.3}, "plasmonic_quality_−ε1/ε2_at_633_nm": 0.58, "colour_CIELAB": {"L*": 89, "a*": 0, "b*": -2, "C*": 2}, "sunlight_absorbed_by_an_opaque_piece_percent": 25, "daylight_through_a_10_nm_film_percent": 13, "width_of_hyperbolic_range_eV": 0.0, "absorption_of_a_small_sphere_in_water_um2_per_um3": {"400 to 700 nm": 8.5, "700 to 1350 nm": 3.3}, "mean_interband_ε2_from_800_to_2500_nm": 43}, "structure": {"cell": {"a": 7.518, "b": 2.756, "c": 8.678, "beta": 90.32}, "sites": [["Ag", "2m", 0.2614, 0, 0.8671], ["Ag", "2m", 0.2613, 0, 0.3831], ["Zn", "1b", 0, 0.5, 0], ["Zn", "2n", 0.0461, 0.5, 0.653], ["Zn", "2n", 0.3736, 0.5, 0.1182], ["Al", "2n", 0.4104, 0.5, 0.6339]], "relaxed_in": "r²SCAN", "starting_structure": "a calculated one from the Alexandria database"}, "ground_state": {"method": "r²SCAN", "program": "dft", "energy_above_hull_meV_per_atom": 94, "magnetic_order": "none"}, "notes_on_the_results": {"notes": ["The free electrons' plasma energy is 6.50 eV (7.0 at 11° from a, 6.6 at 11° from c and 5.9 along b). The plasmon is given for light polarised in the direction in which the crystal conducts best. With the transitions between bands, the lowest plasmon lies at 11.99 eV, where that polarisation's ε₁ rises through zero and ε₂, with the free electrons' part, is 1.1.", "For light polarised in the direction in which the crystal conducts best, the ε₂ of the transitions between bands is already over 1 at 0.3 eV, the lowest energy that is looked at, so no onset is given. A clear window, in which it stays under 1 just above the plasmon, is looked for only where the plasmon lies under 5 eV.", "At 633 nm, depending on the polarisation, the reflectance runs from 71 to 75%, a contrast of 3 points by the unrounded values.", "The absorption of a small sphere of it in water has no strong, clear peak between 0.5 and 5 eV, but rises to 229 μm² per μm³ by 5 eV. The sphere's plasmon needs ε₁ near −3.5 and a small ε₂.", "From 1.31 eV to 1.50 eV, ε₁ is negative for one polarisation and positive for another. But to count as hyperbolic it has to be larger in size than ε₂ in both, and no such range is 0.05 eV wide. Within that stretch it comes nearest at 1.40 eV, where ε is −16 + 30i at 27° from a and 1.4 + 42i along b."]}, "run_times": {"this_property": ["r²SCAN single point with independent-particle optics (11 atoms, 324 k-points, 127 bands, k·p interpolation between the k-points): 65 s on 16 vCPUs (Intel Xeon)."]}}